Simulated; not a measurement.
{"formula": "CaLaRh2", "space_group": "P4/mmm", "property": "optical response and colour of a metal", "method": {"name": "r²SCAN", "program": "dft", "known_error": "In our tests on 21 metals, its reflectance near 633 nm missed the measured one by 4 percentage points in the median, but by 19 to 28 in copper, TiN and AuAl₂, and in an earlier test by 38 in VN."}, "notes": ["The spectrum is that of independent particles, without local fields or spin–orbit coupling. The free electrons' damping isn't calculated, but taken as 0.1 eV. The transitions between bands are smeared by 0.1 eV, and their lifetimes, which would smooth peaks and dips, are left out.", "A reflectance is a flat surface's at normal incidence, and the colour is that of its mirror reflection in daylight. They and ε are means over polarisations. The film is free-standing and has that mean ε, and the sunlight is AM1.5G. The sphere is far smaller than the wavelength, and a value for a range is a mean over photon energy.", "r²SCAN misplaces the f levels of La, so the transitions from or to them are unreliable.", "The lowest plasmon is taken as the first energy at which ε₁ rises through zero with an ε₂ under 2, or under 5 if that zero is sharp. The strongest peak of energy loss can lie far higher. Over 8 eV ε₁ often grazes zero, so the plasmon can be many eV wide, and another zero could have counted. Its energy hasn't been tested against measurement."], "values": {"unscreened_plasma_energy_of_free_electrons_eV": 4.99, "least_unscreened_plasma_energy_over_polarisations_eV": 3.74, "polarisation_of_plasmon_and_onset": "across c", "lowest_plasmon_eV": 10.71, "interband_onset_eV": null, "reflectance_percent": {"450 nm": 44, "550 nm": 48, "633 nm": 54, "650 nm": 55}, "permittivity_at_633_nm": {"ε1": -3.3, "ε2": 15}, "interband_ε2": {"0.5 eV": 24, "0.75 eV": 35, "1 eV": 35, "1.25 eV": 26, "1.5 eV": 20, "2 eV": 14, "3 eV": 11, "5 eV": 7.7}, "plasmonic_quality_−ε1/ε2_at_633_nm": 0.22, "colour_CIELAB": {"L*": 75, "a*": 2, "b*": 5, "C*": 6}, "sunlight_absorbed_by_an_opaque_piece_percent": 42, "daylight_through_a_10_nm_film_percent": 32, "width_of_hyperbolic_range_eV": 0.0, "absorption_of_a_small_sphere_in_water_um2_per_um3": {"400 to 700 nm": 20, "700 to 1350 nm": 5.8}, "mean_interband_ε2_from_800_to_2500_nm": 29}, "structure": {"cell": {"a": 4.803, "c": 3.648}, "sites": [["Ca", "1a", 0, 0, 0], ["La", "1c", 0.5, 0.5, 0], ["Rh", "2e", 0, 0.5, 0.5]], "relaxed_in": "r²SCAN", "starting_structure": "a calculated one from the Alexandria database"}, "ground_state": {"method": "r²SCAN", "program": "dft", "energy_above_hull_meV_per_atom": 75, "magnetic_order": "none"}, "notes_on_the_results": {"notes": ["The free electrons' plasma energy is 4.99 eV (5.5 across c and 3.7 along c). The plasmon is given for light polarised across c, where the crystal conducts best. That polarisation's ε₁ first rises through zero at 2.68 eV, but with an ε₂ of 10 that is too damped to count as a plasmon. The lowest zero that is sharp, or has little loss, is the plasmon at 10.71 eV.", "Up to 8 eV, the mean ε₂ of the transitions between bands has local peaks of 36 at 0.9 eV and 12 at 4.3 eV. For light polarised across c, the ε₂ of the transitions between bands is already over 1 at 0.3 eV, the lowest energy that is looked at, so no onset is given. A clear window, in which it stays under 1 just above the plasmon, is looked for only where the plasmon lies under 5 eV.", "At 633 nm, depending on the polarisation, it reflects 53% across c and 56% along c, a contrast of 3 points.", "The absorption of a small sphere of it in water has no strong, clear peak between 0.5 and 5 eV, but rises to 68 μm² per μm³ by 5 eV. The sphere's plasmon needs ε₁ near −3.5 and a small ε₂.", "From 0.64 eV to 1.56 eV, ε₁ is negative for one polarisation and positive for another, and that is the widest of several such stretches. But to count as hyperbolic it has to be larger in size than ε₂ in both, and no such range is 0.05 eV wide. Within that stretch it comes nearest at 0.89 eV, where ε is −17 + 39i across c and 4.9 + 39i along c."]}, "run_times": {"this_property": ["r²SCAN single point with independent-particle optics (4 atoms, 686 k-points, 81 bands, k·p interpolation between the k-points): 50 s on 4 vCPUs (AMD EPYC)."]}}